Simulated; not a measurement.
{"formula": "C11H14O3", "space_group": "P1", "property": "electric field gradients and quadrupole couplings", "method": {"name": "r²SCAN+rVV10", "program": "dft", "known_error": "In our tests on 74 crystals, 83 quadrupole couplings of various elements lay typically 10% from the measured ones, and within 25% four times in five, though small ones can be far off."}, "notes": ["The gradients are for atoms at rest. Vzz is the tensor's principal value of largest size. A coupling is the size of eQVzz/h, for the isotope's tabulated quadrupole moment Q (Stone, IAEA, INDC(NDS)-0833, 2021). A site's number counts its element's sites in the structure's order.", "Our tests had no ²H. Where water or a CH₃, NH₃ or NH₄ group turns, a measured coupling is an average, and can be far smaller.", "The remaining notes are on the crystal's structure and ground state.", "In a crystal of molecules, the gap in r²SCAN+rVV10 was typically 35 to 45% narrower than by G₀W₀ in our tests."], "caution": "Some of these results are doubtful; see the notes after them.", "structure": {"cell": {"a": 5.797, "b": 6.391, "c": 7.256, "alpha": 67.28, "beta": 84, "gamma": 66.7}, "sites": [["C", "1a", 0, 0, 0], ["C", "1a", -0.0108, 0.3121, 0.6952], ["C", "1a", 0.0121, 0.0684, 0.1771], ["C", "1a", 0.1431, 0.7229, 0.0862], ["C", "1a", 0.1585, 0.615, 0.9314], ["C", "1a", 0.2798, 0.9049, 0.2626], ["C", "1a", 0.3765, 0.6908, 0.1919], ["C", "1a", 0.4104, 0.9479, 0.3744], ["C", "1a", 0.7206, 0.3429, 0.7433], ["C", "1a", 0.7512, 0.0857, 0.8883], ["C", "1a", 0.7778, 0.9269, 0.7666], ["H", "1a", 0.0267, 0.6517, 0.2025], ["H", "1a", 0.2537, 0.415, 0.9908], ["H", "1a", 0.2524, 0.6927, 0.7985], ["H", "1a", 0.3292, 0.1088, 0.4142], ["H", "1a", 0.4518, 0.5126, 0.3157], ["H", "1a", 0.5274, 0.7047, 0.0893], ["H", "1a", 0.6023, 0.8224, 0.4294], ["H", "1a", 0.6005, 0.0796, 0.9911], ["H", "1a", 0.591, 0.9552, 0.7209], ["H", "1a", 0.6, 0.4146, 0.6095], ["H", "1a", 0.6524, 0.4767, 0.8152], ["H", "1a", 0.8785, 0.9841, 0.6306], ["H", "1a", 0.8786, 0.0143, 0.2843], ["H", "1a", 0.9646, 0.2641, 0.138], ["O", "1a", 0.0684, 0.4345, 0.5523], ["O", "1a", 0.1467, 0.1124, 0.8422], ["O", "1a", 0.906, 0.6708, 0.8734]], "relaxed_in": "r²SCAN+rVV10", "starting_structure": "a measured one from the Crystallography Open Database"}, "values": {"sites": {"C1": {"Vzz_1e21_V_per_m2": 4.84, "asymmetry": 0.14}, "C2": {"Vzz_1e21_V_per_m2": -3.84, "asymmetry": 0.91}, "C3": {"Vzz_1e21_V_per_m2": -0.64, "asymmetry": 0.78}, "C4": {"Vzz_1e21_V_per_m2": -0.61, "asymmetry": 0.98}, "C5": {"Vzz_1e21_V_per_m2": 3.9, "asymmetry": 0.17}, "C6": {"Vzz_1e21_V_per_m2": 2.87, "asymmetry": 0.81}, "C7": {"Vzz_1e21_V_per_m2": 0.72, "asymmetry": 0.94}, "C8": {"Vzz_1e21_V_per_m2": 2.02, "asymmetry": 0.5}, "C9": {"Vzz_1e21_V_per_m2": 0.9, "asymmetry": 0.57}, "C10": {"Vzz_1e21_V_per_m2": -0.78, "asymmetry": 0.51}, "C11": {"Vzz_1e21_V_per_m2": 3.57, "asymmetry": 0.36}, "H1": {"Vzz_1e21_V_per_m2": 2.58, "asymmetry": 0.03, "isotope": "2H", "quadrupole_coupling_size_MHz": 0.178, "highest_NQR_line_MHz": 0.135}, "H2": {"Vzz_1e21_V_per_m2": 2.71, "asymmetry": 0.08, "isotope": "2H", "quadrupole_coupling_size_MHz": 0.187, "highest_NQR_line_MHz": 0.144}, "H3": {"Vzz_1e21_V_per_m2": 2.59, "asymmetry": 0.08, "isotope": "2H", "quadrupole_coupling_size_MHz": 0.179, "highest_NQR_line_MHz": 0.138}, "H4": {"Vzz_1e21_V_per_m2": 2.84, "asymmetry": 0.07, "isotope": "2H", "quadrupole_coupling_size_MHz": 0.196, "highest_NQR_line_MHz": 0.15}, "H5": {"Vzz_1e21_V_per_m2": 2.81, "asymmetry": 0.03, "isotope": "2H", "quadrupole_coupling_size_MHz": 0.194, "highest_NQR_line_MHz": 0.147}, "H6": {"Vzz_1e21_V_per_m2": 2.69, "asymmetry": 0.02, "isotope": "2H", "quadrupole_coupling_size_MHz": 0.186, "highest_NQR_line_MHz": 0.14}, "H7": {"Vzz_1e21_V_per_m2": 2.86, "asymmetry": 0.06, "isotope": "2H", "quadrupole_coupling_size_MHz": 0.197, "highest_NQR_line_MHz": 0.151}, "H8": {"Vzz_1e21_V_per_m2": 2.7, "asymmetry": 0.01, "isotope": "2H", "quadrupole_coupling_size_MHz": 0.187, "highest_NQR_line_MHz": 0.141}, "H9": {"Vzz_1e21_V_per_m2": 2.69, "asymmetry": 0.08, "isotope": "2H", "quadrupole_coupling_size_MHz": 0.186, "highest_NQR_line_MHz": 0.143}, "H10": {"Vzz_1e21_V_per_m2": 2.79, "asymmetry": 0.02, "isotope": "2H", "quadrupole_coupling_size_MHz": 0.193, "highest_NQR_line_MHz": 0.145}, "H11": {"Vzz_1e21_V_per_m2": 2.76, "asymmetry": 0.02, "isotope": "2H", "quadrupole_coupling_size_MHz": 0.19, "highest_NQR_line_MHz": 0.144}, "H12": {"Vzz_1e21_V_per_m2": 2.54, "asymmetry": 0.07, "isotope": "2H", "quadrupole_coupling_size_MHz": 0.176, "highest_NQR_line_MHz": 0.135}, "H13": {"Vzz_1e21_V_per_m2": 2.71, "asymmetry": 0.02, "isotope": "2H", "quadrupole_coupling_size_MHz": 0.187, "highest_NQR_line_MHz": 0.142}, "H14": {"Vzz_1e21_V_per_m2": 2.75, "asymmetry": 0.01, "isotope": "2H", "quadrupole_coupling_size_MHz": 0.19, "highest_NQR_line_MHz": 0.143}, "O1": {"Vzz_1e21_V_per_m2": -14.2, "asymmetry": 0.03, "Vzz_axis": "at 89° to its shortest bond (to C)", "isotope": "17O", "quadrupole_coupling_size_MHz": 8.82, "highest_NQR_line_MHz": 2.64}, "O2": {"Vzz_1e21_V_per_m2": 13.9, "asymmetry": 0.51, "Vzz_axis": "at 35° to its shortest bond (to C)", "isotope": "17O", "quadrupole_coupling_size_MHz": 8.63, "highest_NQR_line_MHz": 2.48}, "O3": {"Vzz_1e21_V_per_m2": -18.8, "asymmetry": 0.89, "Vzz_axis": "at 90° to its shortest bond (to C)", "isotope": "17O", "quadrupole_coupling_size_MHz": 11.6, "highest_NQR_line_MHz": 3.13}}}, "ground_state": {"method": "r²SCAN+rVV10", "program": "dft", "energy_above_hull_meV_per_atom": 183, "magnetic_order": "none"}, "notes_on_the_results": {"notes": ["By Löwdin's projections, O1's p orbital along the axis of Vzz holds 1.81 electrons, and the two across it 1.48 each on average; O2's p orbital along the axis of Vzz holds 1.29 electrons, and the two across it 1.70 each on average; O3's p orbital along the axis of Vzz holds 1.88 electrons, and the two across it 1.43 each on average. These counts move charge from anions to cations, so they compare only between sites with like neighbours, and to about 0.03 electron. In our tests such counts followed large changes of a gradient, but not always those of about 10%.", "Where the asymmetry is near 1, Vzz's sign and axis say little.", "The remaining notes are on the crystal's structure and ground state.", "Its volume ends 7% smaller than in the measured structure from which it began. The calculation leaves out thermal and zero-point expansion."]}, "run_times": {"this_property": ["r²SCAN+rVV10 single point with electric field gradients (28 atoms, 180 k-points): 13 s on 16 vCPUs (Intel Xeon).", "r²SCAN+rVV10 single point (28 atoms, 180 k-points): 24 s on 16 vCPUs (AMD EPYC).", "Together these used 9.9 vCPU-minutes."]}}